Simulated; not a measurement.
{"series": "Ga adatoms on faces of Pt", "what_changes": "the face", "about": "These values are gathered from the members' own records, and the series may have further members that aren't given here. A pair of members is compared in the methods that have both. The methods disagree on it if two put it in opposite orders, each by more than any stated margin, and it's otherwise too close to tell if one is within that margin. Signs are counted likewise. A percentage is null where the mean size is within the margin. Agreement between methods doesn't show that they're right.", "quantities": [{"quantity": "barrier for hopping, in the easiest direction, in eV", "methods_and_checks": ["Plane-wave PAW in the DFT code. Sites and paths were searched on a learned potential that was corrected to each member's first method, and were converged in every semilocal one, while any hybrid's values are single points. A barrier for hopping is the highest saddle on the lowest route that was found from the adatom's lowest site to a copy of it, less that site's energy. On flat faces, mostly of metals, r²SCAN+rVV10's barriers have a median error of 26% against 87 measurements, which misses our mark of 20%."], "members": [{"member": "Pt(100)", "r²SCAN+rVV10": 1.034, "PBEsol": 1.007, "RPBE": 0.81}, {"member": "Pt(111)", "note": "Its own record lists a doubt.", "r²SCAN+rVV10": 0.185, "PBEsol": 0.172, "RPBE": 0.134}], "agreement": {"margin": 0.02, "all methods": {"on_each_member's_sign": {"agree": 2, "disagree": 0}, "on_each_pair's_order": {"agree": 1, "disagree": 0}}, "PBEsol against r²SCAN+rVV10": {"on_each_member's_sign": {"agree": 2, "disagree": 0}, "on_each_pair's_order": {"agree": 1, "disagree": 0}, "mean_difference": -0.02, "mean_absolute_difference_as_percent_of_the_mean_size": 3.3, "mean_absolute_difference_in_changes_between_members_as_percent_of_their_mean_size": 1.6}, "RPBE against r²SCAN+rVV10": {"on_each_member's_sign": {"agree": 2, "disagree": 0}, "on_each_pair's_order": {"agree": 1, "disagree": 0}, "mean_difference": -0.137, "mean_absolute_difference_as_percent_of_the_mean_size": 22.6, "mean_absolute_difference_in_changes_between_members_as_percent_of_their_mean_size": 20.4}}}, {"quantity": "adsorption energy, in eV", "methods_and_checks": ["Plane-wave PAW in the DFT code. Sites and paths were searched on a learned potential that was corrected to each member's first method, and were converged in every semilocal one, while any hybrid's values are single points. An adsorption energy is from the clean slab and the free atom, and is negative where the atom binds. Against 26 measured adsorption energies of metal atoms, nearly all on metals, r²SCAN+rVV10's median error is 26% (0.53 eV; always guessing the measured median gives 15%), and it binds too strongly in 21. That misses our mark of 10%."], "members": [{"member": "Pt(100)", "r²SCAN+rVV10": -5.458, "PBEsol": -5.366, "RPBE": -4.354}, {"member": "Pt(111)", "note": "Its own record lists a doubt.", "r²SCAN+rVV10": -4.475, "PBEsol": -4.41, "RPBE": -3.585}], "agreement": {"margin": 0.02, "all methods": {"on_each_member's_sign": {"agree": 2, "disagree": 0}, "on_each_pair's_order": {"agree": 1, "disagree": 0}}, "PBEsol against r²SCAN+rVV10": {"on_each_member's_sign": {"agree": 2, "disagree": 0}, "on_each_pair's_order": {"agree": 1, "disagree": 0}, "mean_difference": 0.0785, "mean_absolute_difference_as_percent_of_the_mean_size": 1.6, "mean_absolute_difference_in_changes_between_members_as_percent_of_their_mean_size": 2.7}, "RPBE against r²SCAN+rVV10": {"on_each_member's_sign": {"agree": 2, "disagree": 0}, "on_each_pair's_order": {"agree": 1, "disagree": 0}, "mean_difference": 0.997, "mean_absolute_difference_as_percent_of_the_mean_size": 20.1, "mean_absolute_difference_in_changes_between_members_as_percent_of_their_mean_size": 21.8}}}]}